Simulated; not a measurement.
{"formula": "CaNiNb2N4", "space_group": "Cmcm", "property": "plasma frequency and Fermi velocity", "method": {"name": "r²SCAN", "program": "The DFT code and BoltzTraP2 26.3.1", "known_error": "In our tests on 28 metals, its plasma frequencies missed the measured ones by 13% in the median and were mostly too high, most of all in the magnets Fe and FeSn, at 1.7 and 2.6 times the measured."}, "notes": ["BoltzTraP2 interpolated the bands from 4167 irreducible k-points. The sums over the Fermi surface are at 300 K, without spin–orbit coupling. The plasma frequency is Drude's, unscreened. All electrons are taken to have one mean free path λ, which isn't calculated. Correlations that make electrons heavier are left out.", "These are the figures of the magnetic order that is given, and can change much with that order."], "caution": "The crystal's structure or ground state is in some doubt; see the notes after the results.", "structure": {"cell": {"a": 3.131, "b": 10.568, "c": 10.774}, "sites": [["Ca", "4c", 0, 0.107, 0.25], ["Ni", "4c", 0, 0.8385, 0.25], ["Nb", "8f", 0, 0.3685, 0.0573], ["N", "4a", 0, 0, 0], ["N", "4c", 0, 0.4427, 0.25], ["N", "8f", 0, 0.2702, 0.6079]], "relaxed_in": "r²SCAN", "starting_structure": "a calculated one from the Alexandria database"}, "values": {"plasma_frequency_eV": 1.9, "rms_fermi_velocity_1e5_m_per_s": 2.22, "resistivity_times_mean_free_path_1e-16_ohm_m2": 34.1, "lowest_plasma_frequency_eV": 1.24, "highest_plasma_frequency_eV": 2.24, "resistivity_times_mean_free_path_along_best_axis_1e-16_ohm_m2": 23.3, "resistivity_times_mean_free_path_along_worst_axis_1e-16_ohm_m2": 68.2, "spin_polarisation_of_current_percent": -3}, "ground_state": {"method": "r²SCAN", "program": "dft", "energy_above_hull_meV_per_atom": 53, "magnetic_order": "ferromagnetic", "kind_of_order_is_decided_in_this_method": false}, "notes_on_the_results": {"notes": ["The plasma frequency is 2.24 eV along c, 2.07 along a and 1.24 along b, with a root mean square of 1.90.", "The resistivity times λ is 23.3 × 10⁻¹⁶ Ω m² along c, 32.7 along a and 68.2 along b, with a harmonic mean of 34.1.", "The mean plasma frequency is 1.32 eV for the majority spin and 1.36 eV for the minority spin, which add in squares. In these sums the two spins have 0.16 and 0.15 states per eV and atom, with root-mean-square velocities of 2.14 and 2.31 × 10⁵ m/s. With one relaxation time, the current's spin polarisation is 3%, in favour of the minority spin.", "The remaining notes are on the crystal's structure and ground state.", "The magnetic order is undecided, since the lowest states are too close to rank with confidence. DFT often gives a metal weak moments that the real one lacks, so this one's may not be real."]}, "run_times": {"this_property": ["r²SCAN single point with band energies, 15 runs (16 atoms, 576 k-points, spin-polarised): from 26 s (bands at 695 k-points) to 2.4 min (bands at 694 k-points) on 16 vCPUs, summing to 17 min.", "BoltzTraP2, band interpolation and Boltzmann transport, 4 runs (16 atoms, 11 bands): from 4 s (96 irreducible k-points) to 17 s (1,454 irreducible k-points) on 4 vCPUs (AMD EPYC), summing to 30 s.", "BoltzTraP2, band interpolation and Boltzmann transport (16 atoms, 11 bands, 4,167 irreducible k-points): 56 s on 32 vCPUs (AMD EPYC).", "Together these used 5.0 vCPU-hours."]}}